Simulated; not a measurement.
{"formula": "Cs2AgCmI6", "space_group": "Fm-3m", "property": "refractive index and optical absorption", "method": {"name": "r²SCAN+rVV10 by independent particles, moved to HSE06's gap, without excitons, local fields, phonons or spin–orbit coupling", "program": "dft", "known_error": "We have no test on magnets, and in our tests on 54 other crystals with direct gaps over 1.2 eV, it missed the refractive index measured below the gap by 3% on average."}, "notes": ["Spin–orbit coupling, which is left out, narrows the band gap by an estimated 0.36 eV, and may move the onsets by as much. A solar cell's efficiency could be far from this one.", "The onsets share the error of HSE06's gap. We have no test on such magnets, and in our tests on four magnetic dioxides of actinides HSE06 missed the measured gap by 0.3 eV on average.", "The remaining notes are on the crystal's structure and ground state.", "Nearly all the compounds of Cm from which the hull is built are copies of like elements' compounds, so a missing competing phase is likelier than usual.", "The gap of a halide in r²SCAN+rVV10 is typically 25 to 35% too narrow, by our tests.", "With spin–orbit coupling a gap in r²SCAN+rVV10 is usually too narrow, so it needn't be nearer the real one than the gap without.", "r²SCAN+rVV10 can choose the wrong magnetic order, or give one to a crystal that really has none."], "caution": "Some of these results are doubtful; see the notes after them.", "structure": {"cell": {"a": 12.055}, "sites": [["Cs", "8c", 0.25, 0.25, 0.25], ["Ag", "4a", 0, 0, 0], ["Cm", "4b", 0.5, 0.5, 0.5], ["I", "24e", 0.2473, 0, 0]], "relaxed_in": "r²SCAN+rVV10", "starting_structure": "a guess, made by putting other elements into another crystal's structure, with its cell estimated from like compounds, by learned potentials and a fit to DFT's volumes"}, "values": {"refractive_index_at_long_wavelengths": 1.97, "electronic_permittivity": 3.88, "refractive_index_at_589_nm": 2.04, "abbe_number": 20, "onset_of_direct_absorption_at_1_per_μm_eV": 3.88, "onset_above_band_gap_eV": 0.6, "onset_of_direct_absorption_at_10_per_μm_eV": 4.57, "direct_absorption_at_589_nm_per_μm": 0, "efficiency_of_an_ideal_solar_cell_0.5_μm_thick_by_direct_absorption_percent": 0.2}, "ground_state": {"method": "r²SCAN+rVV10", "program": "dft", "energy_above_hull_meV_per_atom": 19, "magnetic_order": "antiferromagnetic"}, "notes_on_the_results": {"notes": ["Every transition is moved up by 1.17 eV, which makes the least direct gap 3.62 eV, as in HSE06. The band gap in HSE06 is 3.28 eV, and without phonons nothing is absorbed between the two.", "The transition across r²SCAN+rVV10's least direct gap is forbidden or nearly so: its Kane energy 2|p|²/m is under 0.01 eV. The first transition at that point whose mean Kane energy is 1 eV or more lies 0.96 eV higher.", "The polarisations' onsets lie close together: their spread, from where one reaches 1 per μm to where all do, is 0.02 eV.", "Up to 11 eV, the mean ε₂, smoothed by 0.1 eV, has peaks of 5.0 at 5.7 eV, 6.3 at 7.6 eV and 3.3 at 10.1 eV.", "In a magnet one shift for all transitions is crude, and those within an ion's own shell, which colour many such crystals, are missing. If p, d or f levels of Cm and I form a band edge, spin–orbit coupling mixes them, which can brighten a weak or forbidden transition, though not one that parity forbids. r²SCAN+rVV10 misplaces the f levels of Cm, so the transitions from or to them are unreliable.", "The order of its spins splits polarisations that the given structure makes alike, so the spread of the onsets is unsure, and the birefringence may owe something to that order.", "The remaining notes are on the crystal's structure and ground state.", "The spins lie 8.5 Å or more apart and hardly couple, so they would be paramagnetic at all but the lowest temperatures.", "The ground state's band edges weren't searched for again with spin–orbit coupling, so its gap with that may be too wide."]}, "run_times": {"this_property": ["HSE06 single point with band energies (20 atoms, 8 k-points, bands at 3 k-points, spin-polarised): 5.2 min on 32 vCPUs (Intel Xeon).", "r²SCAN+rVV10 single point with independent-particle optics, 2 runs (20 atoms, 54 k-points, spin-polarised): 70 s (1 k-point for the optics, 70 empty bands) and 32 min (168 empty bands, k·p interpolation between the k-points) on 16 vCPUs (Intel Xeon).", "Together these used 12 vCPU-hours."]}}